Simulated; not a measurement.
{"series": "Metals through monolayer 1H-MoSe₂ with one Mo vacancy", "what_changes": "the metal", "about": "These values are gathered from the members' own records, and the series may have further members that aren't given here. A pair of members is compared in the methods that have both. The methods disagree on it if two put it in opposite orders, each by more than any stated margin, and it's otherwise too close to tell if one is within that margin. Signs are counted likewise. A percentage is null where the mean size is within the margin. Agreement between methods doesn't show that they're right.", "quantities": [{"quantity": "the barrier for one neutral atom to pass through, from where it lands on the upper face (0 where it falls into the opening; a low one can hide a deep trap, as it leaves out the energy to get away), in eV", "methods_and_checks": ["Plane-wave PAW DFT in our DFT code, on a neutral, free-standing sheet. r²SCAN+rVV10 (in TaS₂ and NbS₂, rev-vdW-DF2) relaxed the minima and paths, which the learned potential PET-MAD-S 1.6 proposed, and the other functionals are single points at its structures. The barriers are unchecked, as we found no measured one for a metal's passage through a known opening. Against related measurements, mostly on supported sheets or bulk crystals, r²SCAN+rVV10 missed two of our marks. Taking a top under the free atom's energy plus 0.3 eV as passable, it gave 4 of 5 reported outcomes (3 of them inferred with DFT's help), but not the only one that was blocked, Au at bilayer silica. For K on graphene it gave a binding 46% (0.46 eV) stronger, and a height just over 7% lower, than those on graphite, against marks of 25% and 7%. It met our marks on 6 bond lengths in graphene's holes (1.2% off on average; 4 are EXAFS fits of N-doped carbon powders) and on adatoms' sites and magnetism (5 of 6 right, but not Co's site). The search can miss a lower path or minimum. A second one, with other random starts and twice the effort, moved 5 of 58 random cases' barriers by over 0.1 eV: one down by 0.4 eV (53%), and four up by 8 to 14%. Another learned potential led DFT to a barrier over 0.1 eV lower in 2 of 27 (by 4 to 5%), and to such a deeper minimum in 1 of 28 (by 7% of its binding). Cells about twice as large moved 10 barriers by 0.05 eV on average (1.5% of their mean, but 45% of the smallest), and their binding energies by up to 7%, though the cases that depend most on the k-mesh weren't among them. In 4 cases VASP, on the same structures, differed by up to 0.02 eV in the barrier (at most 8%) and up to 0.13 eV in the binding energy (29% of that one)."], "members": [{"member": "Li", "note": "From above the atom relaxes as far as it does from below, so no barrier was found on the way in. What holds it back is the depth of its minimum. Another drop stopped further out, at a height of 3.2 Å and 1.2 eV higher in r²SCAN+rVV10, and the hop in from there wasn't climbed. In r²SCAN+rVV10 the opening holds the atom 2.4 eV more tightly than the perfect sheet does, so getting away costs more than passing.", "r²SCAN+rVV10": 0.0}, {"member": "Na", "note": "In r²SCAN+rVV10 the opening holds the atom 1.6 eV more tightly than the perfect sheet does, so getting away costs more than passing.", "r²SCAN+rVV10": 0.91, "HSE06+rVV10": 0.69, "rev-vdW-DF2": 0.94, "RPBE": 0.98}, {"member": "Mg", "note": "From above the atom relaxes as far as it does from below, so no barrier was found on the way in. What holds it back is the depth of its minimum. In r²SCAN+rVV10 the opening holds the atom 4.6 eV more tightly than the perfect sheet does, so getting away costs more than passing.", "r²SCAN+rVV10": 0.0}, {"member": "Al", "note": "From above the atom relaxes as far as it does from below, so no barrier was found on the way in. What holds it back is the depth of its minimum. In r²SCAN+rVV10 the opening holds the atom 5.8 eV more tightly than the perfect sheet does, so getting away costs more than passing.", "r²SCAN+rVV10": 0.0}, {"member": "K", "note": "In r²SCAN+rVV10 the cell's moment is 3 μB at the upper landing and 1 at the top, so the barrier assumes that the spin changes freely on the way.", "r²SCAN+rVV10": 2.5, "HSE06+rVV10": 2.23, "rev-vdW-DF2": 2.35, "RPBE": 2.58}, {"member": "Ca", "note": "A trap lies on the path, out of which the atom has to climb about 2.2 eV in r²SCAN+rVV10, more than the barrier from above. In r²SCAN+rVV10 the opening holds the atom 4.9 eV more tightly than the perfect sheet does, so getting away costs more than passing.", "r²SCAN+rVV10": 0.37, "HSE06+rVV10": 0.14, "rev-vdW-DF2": 0.36, "RPBE": 0.37}, {"member": "Sc", "note": "From above the atom relaxes as far as it does from below, so no barrier was found on the way in. What holds it back is the depth of its minimum. In r²SCAN+rVV10 the opening holds the atom 8.5 eV more tightly than the perfect sheet does, so getting away costs more than passing.", "r²SCAN+rVV10": 0.0}, {"member": "Ti", "note": "From above the atom relaxes as far as it does from below, so no barrier was found on the way in. What holds it back is the depth of its minimum. In r²SCAN+rVV10 the opening holds the atom 9.4 eV more tightly than the perfect sheet does, so getting away costs more than passing.", "r²SCAN+rVV10": 0.0}, {"member": "V", "note": "A trap lies on the path, out of which the atom has to climb about 5.8 eV in r²SCAN+rVV10, more than the barrier from above. A negative barrier means that those single points put the top's structure under the landing's, so that they show no barrier at that structure. In r²SCAN+rVV10 the opening holds the atom 8.9 eV more tightly than the perfect sheet does, so getting away costs more than passing.", "r²SCAN+rVV10": 0.04, "HSE06+rVV10": -0.02, "rev-vdW-DF2": 0.0, "RPBE": 0.02}, {"member": "Cr", "note": "From above the atom relaxes as far as it does from below, so no barrier was found on the way in. What holds it back is the depth of its minimum. In r²SCAN+rVV10 the opening holds the atom 7.7 eV more tightly than the perfect sheet does, so getting away costs more than passing.", "r²SCAN+rVV10": 0.0}, {"member": "Mn", "note": "From above the atom relaxes as far as it does from below, so no barrier was found on the way in. What holds it back is the depth of its minimum. In r²SCAN+rVV10 the opening holds the atom 6.9 eV more tightly than the perfect sheet does, so getting away costs more than passing.", "r²SCAN+rVV10": 0.0}, {"member": "Fe", "note": "From above the atom relaxes as far as it does from below, so no barrier was found on the way in. What holds it back is the depth of its minimum. In r²SCAN+rVV10 the opening holds the atom 6.4 eV more tightly than the perfect sheet does, so getting away costs more than passing.", "r²SCAN+rVV10": 0.0}, {"member": "Co", "note": "From above the atom relaxes as far as it does from below, so no barrier was found on the way in. What holds it back is the depth of its minimum. In r²SCAN+rVV10 the opening holds the atom 5.6 eV more tightly than the perfect sheet does, so getting away costs more than passing.", "r²SCAN+rVV10": 0.0}, {"member": "Ni", "note": "In r²SCAN+rVV10 the opening holds the atom 4.4 eV more tightly than the perfect sheet does, so getting away costs more than passing.", "r²SCAN+rVV10": 0.18, "HSE06+rVV10": 0.16, "rev-vdW-DF2": 0.16, "RPBE": 0.16}, {"member": "Cu", "note": "A negative barrier means that those single points put the top's structure under the landing's, so that they show no barrier at that structure. In r²SCAN+rVV10 the opening holds the atom 3.8 eV more tightly than the perfect sheet does, so getting away costs more than passing.", "r²SCAN+rVV10": 0.08, "HSE06+rVV10": -0.03, "rev-vdW-DF2": 0.07, "RPBE": 0.06}, {"member": "Zn", "note": "In r²SCAN+rVV10 the opening holds the atom 3.1 eV more tightly than the perfect sheet does, so getting away costs more than passing.", "r²SCAN+rVV10": 0.0, "HSE06+rVV10": 0.0, "rev-vdW-DF2": 0.0, "RPBE": 0.0}, {"member": "Ga", "note": "From above the atom relaxes as far as it does from below, so no barrier was found on the way in. What holds it back is the depth of its minimum. In r²SCAN+rVV10 the opening holds the atom 4.0 eV more tightly than the perfect sheet does, so getting away costs more than passing.", "r²SCAN+rVV10": 0.0}, {"member": "Sr", "note": "A trap lies on the path, out of which the atom has to climb about 1.7 eV in r²SCAN+rVV10, more than the barrier from above. In r²SCAN+rVV10 the opening holds the atom 3.7 eV more tightly than the perfect sheet does, so getting away costs more than passing.", "r²SCAN+rVV10": 0.92, "HSE06+rVV10": 0.62, "rev-vdW-DF2": 0.88, "RPBE": 0.95}, {"member": "Y", "note": "A trap lies on the path, out of which the atom has to climb about 4.1 eV in r²SCAN+rVV10, more than the barrier from above. A negative barrier means that those single points put the top's structure under the landing's, so that they show no barrier at that structure. In r²SCAN+rVV10 the opening holds the atom 8.2 eV more tightly than the perfect sheet does, so getting away costs more than passing.", "r²SCAN+rVV10": 0.14, "HSE06+rVV10": -0.02, "rev-vdW-DF2": 0.19, "RPBE": 0.18}, {"member": "Zr", "note": "A trap lies on the path, out of which the atom has to climb about 6.5 eV in r²SCAN+rVV10, more than the barrier from above. A negative barrier means that those single points put the top's structure under the landing's, so that they show no barrier at that structure. In r²SCAN+rVV10 the opening holds the atom 10.4 eV more tightly than the perfect sheet does, so getting away costs more than passing.", "r²SCAN+rVV10": 0.07, "HSE06+rVV10": -0.07, "rev-vdW-DF2": 0.14, "RPBE": 0.12}, {"member": "Nb", "note": "From above the atom relaxes as far as it does from below, so no barrier was found on the way in. What holds it back is the depth of its minimum. Another drop stopped further out, at a height of 2.3 Å and 7.5 eV higher in r²SCAN+rVV10, and the hop in from there wasn't climbed. In r²SCAN+rVV10 the opening holds the atom 11.1 eV more tightly than the perfect sheet does, so getting away costs more than passing.", "r²SCAN+rVV10": 0.0}, {"member": "Mo", "note": "A trap lies on the path, out of which the atom has to climb about 7.6 eV in r²SCAN+rVV10, more than the barrier from above. A negative barrier means that those single points put the top's structure under the landing's, so that they show no barrier at that structure. In r²SCAN+rVV10 the opening holds the atom 11.2 eV more tightly than the perfect sheet does, so getting away costs more than passing.", "r²SCAN+rVV10": 0.02, "HSE06+rVV10": -0.05, "rev-vdW-DF2": 0.05, "RPBE": 0.05}, {"member": "Ru", "note": "From above the atom relaxes as far as it does from below, so no barrier was found on the way in. What holds it back is the depth of its minimum. Another drop stopped further out, at a height of 2.5 Å and 5.2 eV higher in r²SCAN+rVV10, and the hop in from there wasn't climbed. In r²SCAN+rVV10 the opening holds the atom 8.0 eV more tightly than the perfect sheet does, so getting away costs more than passing.", "r²SCAN+rVV10": 0.0}, {"member": "Rh", "note": "A trap lies on the path, out of which the atom has to climb about 4.1 eV in r²SCAN+rVV10, more than the barrier from above. In r²SCAN+rVV10 the opening holds the atom 6.2 eV more tightly than the perfect sheet does, so getting away costs more than passing.", "r²SCAN+rVV10": 0.32, "HSE06+rVV10": 0.43, "rev-vdW-DF2": 0.27, "RPBE": 0.33}, {"member": "Pd", "note": "In r²SCAN+rVV10 the opening holds the atom 4.1 eV more tightly than the perfect sheet does, so getting away costs more than passing.", "r²SCAN+rVV10": 0.07, "HSE06+rVV10": 0.08, "rev-vdW-DF2": 0.07, "RPBE": 0.06}, {"member": "Ag", "note": "From above the atom relaxes as far as it does from below, so no barrier was found on the way in. What holds it back is the depth of its minimum. In r²SCAN+rVV10 the opening holds the atom 2.9 eV more tightly than the perfect sheet does, so getting away costs more than passing.", "r²SCAN+rVV10": 0.0}, {"member": "Cd", "note": "From above the atom relaxes as far as it does from below, so no barrier was found on the way in. What holds it back is the depth of its minimum. Another drop stopped further out, at a height of 3.6 Å and 1.9 eV higher in r²SCAN+rVV10, and the hop in from there wasn't climbed. In r²SCAN+rVV10 the opening holds the atom 2.3 eV more tightly than the perfect sheet does, so getting away costs more than passing.", "r²SCAN+rVV10": 0.0}, {"member": "In", "note": "From above the atom relaxes as far as it does from below, so no barrier was found on the way in. What holds it back is the depth of its minimum. Another drop stopped further out, at a height of 3.9 Å and 2.0 eV higher in r²SCAN+rVV10, and the hop in from there wasn't climbed. In r²SCAN+rVV10 the opening holds the atom 3.5 eV more tightly than the perfect sheet does, so getting away costs more than passing.", "r²SCAN+rVV10": 0.0}, {"member": "Sn", "note": "A trap lies on the path, out of which the atom has to climb about 2.1 eV in r²SCAN+rVV10, more than the barrier from above. In r²SCAN+rVV10 the opening holds the atom 4.2 eV more tightly than the perfect sheet does, so getting away costs more than passing.", "r²SCAN+rVV10": 0.52, "HSE06+rVV10": 0.27, "rev-vdW-DF2": 0.5, "RPBE": 0.63}, {"member": "Sb", "note": "A trap lies on the path, out of which the atom has to climb about 2.5 eV in r²SCAN+rVV10, more than the barrier from above. In r²SCAN+rVV10 the cell's moment is 3 μB at the upper landing and 1 at the top, so the barrier assumes that the spin changes freely on the way. In r²SCAN+rVV10 the opening holds the atom 3.8 eV more tightly than the perfect sheet does, so getting away costs more than passing. The top is a crossing of two electronic states, and not a smooth saddle. Other functionals would put that crossing elsewhere, so their single points there are probably too low.", "r²SCAN+rVV10": 1.15, "HSE06+rVV10": 1.09, "rev-vdW-DF2": 1.06, "RPBE": 1.21}, {"member": "Cs", "note": "In r²SCAN+rVV10 the cell's moment is 5 μB at the upper landing and 1 at the top, so the barrier assumes that the spin changes freely on the way.", "r²SCAN+rVV10": 4.8, "HSE06+rVV10": 4.28, "rev-vdW-DF2": 4.45, "RPBE": 5.07}, {"member": "Hf", "note": "A trap lies on the path, out of which the atom has to climb about 6.8 eV in r²SCAN+rVV10, more than the barrier from above. A negative barrier means that those single points put the top's structure under the landing's, so that they show no barrier at that structure. In r²SCAN+rVV10 the opening holds the atom 11.1 eV more tightly than the perfect sheet does, so getting away costs more than passing.", "r²SCAN+rVV10": 0.06, "HSE06+rVV10": -0.07, "rev-vdW-DF2": 0.12, "RPBE": 0.13}, {"member": "Ta", "note": "From above the atom relaxes as far as it does from below, so no barrier was found on the way in. What holds it back is the depth of its minimum. In r²SCAN+rVV10 the opening holds the atom 12.2 eV more tightly than the perfect sheet does, so getting away costs more than passing.", "r²SCAN+rVV10": 0.0}, {"member": "W", "note": "From above the atom relaxes as far as it does from below, so no barrier was found on the way in. What holds it back is the depth of its minimum. Another drop stopped further out, at a height of 2.9 Å and 11.0 eV higher in r²SCAN+rVV10, and the hop in from there wasn't climbed. In r²SCAN+rVV10 the opening holds the atom 12.5 eV more tightly than the perfect sheet does, so getting away costs more than passing.", "r²SCAN+rVV10": 0.0}, {"member": "Re", "note": "From above the atom relaxes as far as it does from below, so no barrier was found on the way in. What holds it back is the depth of its minimum.", "r²SCAN+rVV10": 0.0}, {"member": "Ir", "note": "A trap lies on the path, out of which the atom has to climb about 4.5 eV in r²SCAN+rVV10, more than the barrier from above. In r²SCAN+rVV10 the opening holds the atom 7.4 eV more tightly than the perfect sheet does, so getting away costs more than passing.", "r²SCAN+rVV10": 0.12, "HSE06+rVV10": 0.21, "rev-vdW-DF2": 0.12, "RPBE": 0.14}, {"member": "Pt", "note": "In r²SCAN+rVV10 the opening holds the atom 5.4 eV more tightly than the perfect sheet does, so getting away costs more than passing.", "r²SCAN+rVV10": 0.18, "HSE06+rVV10": 0.21, "rev-vdW-DF2": 0.14, "RPBE": 0.16}, {"member": "Au", "note": "In r²SCAN+rVV10 the opening holds the atom 3.3 eV more tightly than the perfect sheet does, so getting away costs more than passing.", "r²SCAN+rVV10": 0.01, "HSE06+rVV10": 0.01, "rev-vdW-DF2": 0.01, "RPBE": 0.01}, {"member": "Pb", "note": "A trap lies on the path, out of which the atom has to climb about 1.5 eV in r²SCAN+rVV10, more than the barrier from above. In r²SCAN+rVV10 the opening holds the atom 2.8 eV more tightly than the perfect sheet does, so getting away costs more than passing.", "r²SCAN+rVV10": 0.99, "HSE06+rVV10": 0.75, "rev-vdW-DF2": 0.92, "RPBE": 1.13}, {"member": "Bi", "note": "A trap lies on the path, out of which the atom has to climb about 2.3 eV in r²SCAN+rVV10, more than the barrier from above. In r²SCAN+rVV10 the cell's moment is 3 μB at the upper landing and 1 at the top, so the barrier assumes that the spin changes freely on the way. In r²SCAN+rVV10 the opening holds the atom 3.2 eV more tightly than the perfect sheet does, so getting away costs more than passing.", "r²SCAN+rVV10": 1.29, "HSE06+rVV10": 1.22, "rev-vdW-DF2": 1.23, "RPBE": 1.38}], "agreement": {"margin": 0.1, "all methods": {"on_each_member's_sign": {"agree": 13, "disagree": 0, "too_close_to_tell": 9}, "on_each_pair's_order": {"agree": 161, "disagree": 1, "too_close_to_tell": 69}}, "HSE06+rVV10 against r²SCAN+rVV10": {"on_each_member's_sign": {"agree": 13, "disagree": 0, "too_close_to_tell": 9}, "on_each_pair's_order": {"agree": 169, "disagree": 1, "too_close_to_tell": 61}, "mean_difference": -0.119, "mean_absolute_difference_as_percent_of_the_mean_size": 21.0, "mean_absolute_difference_in_changes_between_members_as_percent_of_their_mean_size": 17.4}, "rev-vdW-DF2 against r²SCAN+rVV10": {"on_each_member's_sign": {"agree": 14, "disagree": 0, "too_close_to_tell": 8}, "on_each_pair's_order": {"agree": 172, "disagree": 0, "too_close_to_tell": 59}, "mean_difference": -0.0323, "mean_absolute_difference_as_percent_of_the_mean_size": 8.1, "mean_absolute_difference_in_changes_between_members_as_percent_of_their_mean_size": 8.8}, "RPBE against r²SCAN+rVV10": {"on_each_member's_sign": {"agree": 14, "disagree": 0, "too_close_to_tell": 8}, "on_each_pair's_order": {"agree": 173, "disagree": 0, "too_close_to_tell": 58}, "mean_difference": 0.0445, "mean_absolute_difference_as_percent_of_the_mean_size": 7.9, "mean_absolute_difference_in_changes_between_members_as_percent_of_their_mean_size": 7.4}}}, {"quantity": "the atom's binding energy in the deepest minimum that was found at the opening with the sheet's atoms in their places, from the free atom (positive where it binds), in eV", "methods_and_checks": ["Plane-wave PAW DFT in our DFT code, on a neutral, free-standing sheet. r²SCAN+rVV10 (in TaS₂ and NbS₂, rev-vdW-DF2) relaxed the minima and paths, which the learned potential PET-MAD-S 1.6 proposed, and the other functionals are single points at its structures. The barriers are unchecked, as we found no measured one for a metal's passage through a known opening. Against related measurements, mostly on supported sheets or bulk crystals, r²SCAN+rVV10 missed two of our marks. Taking a top under the free atom's energy plus 0.3 eV as passable, it gave 4 of 5 reported outcomes (3 of them inferred with DFT's help), but not the only one that was blocked, Au at bilayer silica. For K on graphene it gave a binding 46% (0.46 eV) stronger, and a height just over 7% lower, than those on graphite, against marks of 25% and 7%. It met our marks on 6 bond lengths in graphene's holes (1.2% off on average; 4 are EXAFS fits of N-doped carbon powders) and on adatoms' sites and magnetism (5 of 6 right, but not Co's site). The search can miss a lower path or minimum. A second one, with other random starts and twice the effort, moved 5 of 58 random cases' barriers by over 0.1 eV: one down by 0.4 eV (53%), and four up by 8 to 14%. Another learned potential led DFT to a barrier over 0.1 eV lower in 2 of 27 (by 4 to 5%), and to such a deeper minimum in 1 of 28 (by 7% of its binding). Cells about twice as large moved 10 barriers by 0.05 eV on average (1.5% of their mean, but 45% of the smallest), and their binding energies by up to 7%, though the cases that depend most on the k-mesh weren't among them. In 4 cases VASP, on the same structures, differed by up to 0.02 eV in the barrier (at most 8%) and up to 0.13 eV in the binding energy (29% of that one)."], "members": [{"member": "Li", "r²SCAN+rVV10": 4.02, "HSE06+rVV10": 4.09, "rev-vdW-DF2": 3.84, "RPBE": 3.61}, {"member": "Na", "r²SCAN+rVV10": 2.77, "HSE06+rVV10": 2.79, "rev-vdW-DF2": 2.4, "RPBE": 2.04}, {"member": "Mg", "r²SCAN+rVV10": 5.06, "HSE06+rVV10": 5.21, "rev-vdW-DF2": 4.26, "RPBE": 3.97}, {"member": "Al", "r²SCAN+rVV10": 7.18, "HSE06+rVV10": 7.64, "rev-vdW-DF2": 6.41, "RPBE": 6.04}, {"member": "K", "r²SCAN+rVV10": 3.0, "HSE06+rVV10": 2.95, "rev-vdW-DF2": 2.67, "RPBE": 2.3}, {"member": "Ca", "r²SCAN+rVV10": 6.36, "HSE06+rVV10": 6.41, "rev-vdW-DF2": 5.67, "RPBE": 4.92}, {"member": "Sc", "r²SCAN+rVV10": 10.52, "HSE06+rVV10": 10.74, "rev-vdW-DF2": 9.92, "RPBE": 9.17}, {"member": "Ti", "r²SCAN+rVV10": 11.43, "HSE06+rVV10": 11.59, "rev-vdW-DF2": 11.47, "RPBE": 10.66}, {"member": "V", "r²SCAN+rVV10": 10.87, "HSE06+rVV10": 10.48, "rev-vdW-DF2": 11.22, "RPBE": 10.36}, {"member": "Cr", "r²SCAN+rVV10": 8.89, "HSE06+rVV10": 8.48, "rev-vdW-DF2": 9.49, "RPBE": 8.59}, {"member": "Mn", "r²SCAN+rVV10": 7.81, "HSE06+rVV10": 7.13, "rev-vdW-DF2": 8.27, "RPBE": 7.43}, {"member": "Fe", "r²SCAN+rVV10": 8.09, "HSE06+rVV10": 7.08, "rev-vdW-DF2": 8.49, "RPBE": 7.55}, {"member": "Co", "r²SCAN+rVV10": 7.6, "HSE06+rVV10": 6.58, "rev-vdW-DF2": 7.85, "RPBE": 6.9}, {"member": "Ni", "r²SCAN+rVV10": 7.22, "HSE06+rVV10": 6.53, "rev-vdW-DF2": 7.04, "RPBE": 6.19}, {"member": "Cu", "r²SCAN+rVV10": 5.4, "HSE06+rVV10": 5.1, "rev-vdW-DF2": 4.52, "RPBE": 3.91}, {"member": "Zn", "r²SCAN+rVV10": 3.3, "HSE06+rVV10": 3.5, "rev-vdW-DF2": 2.43, "RPBE": 1.93}, {"member": "Ga", "r²SCAN+rVV10": 5.25, "HSE06+rVV10": 5.74, "rev-vdW-DF2": 4.49, "RPBE": 3.93}, {"member": "Sr", "r²SCAN+rVV10": 5.15, "HSE06+rVV10": 5.42, "rev-vdW-DF2": 4.45, "RPBE": 3.61}, {"member": "Y", "r²SCAN+rVV10": 10.31, "HSE06+rVV10": 10.93, "rev-vdW-DF2": 9.66, "RPBE": 8.8}, {"member": "Zr", "r²SCAN+rVV10": 12.83, "HSE06+rVV10": 13.71, "rev-vdW-DF2": 12.69, "RPBE": 11.71}, {"member": "Nb", "r²SCAN+rVV10": 13.33, "HSE06+rVV10": 13.92, "rev-vdW-DF2": 13.53, "RPBE": 12.41}, {"member": "Mo", "r²SCAN+rVV10": 12.13, "HSE06+rVV10": 12.6, "rev-vdW-DF2": 12.64, "RPBE": 11.39}, {"member": "Ru", "r²SCAN+rVV10": 10.48, "HSE06+rVV10": 10.57, "rev-vdW-DF2": 10.77, "RPBE": 9.48}, {"member": "Rh", "r²SCAN+rVV10": 8.9, "HSE06+rVV10": 8.93, "rev-vdW-DF2": 9.04, "RPBE": 7.79}, {"member": "Pd", "r²SCAN+rVV10": 6.58, "HSE06+rVV10": 6.3, "rev-vdW-DF2": 6.0, "RPBE": 4.89}, {"member": "Ag", "r²SCAN+rVV10": 3.7, "HSE06+rVV10": 3.78, "rev-vdW-DF2": 3.03, "RPBE": 2.12}, {"member": "Cd", "r²SCAN+rVV10": 2.58, "HSE06+rVV10": 2.89, "rev-vdW-DF2": 1.73, "RPBE": 1.0}, {"member": "In", "r²SCAN+rVV10": 4.71, "HSE06+rVV10": 5.26, "rev-vdW-DF2": 3.89, "RPBE": 3.15}, {"member": "Sn", "r²SCAN+rVV10": 5.27, "HSE06+rVV10": 5.99, "rev-vdW-DF2": 4.8, "RPBE": 3.94}, {"member": "Sb", "note": "The top is a crossing of two electronic states, and not a smooth saddle. Other functionals would put that crossing elsewhere, so their single points there are probably too low.", "r²SCAN+rVV10": 4.11, "HSE06+rVV10": 4.95, "rev-vdW-DF2": 4.1, "RPBE": 3.09}, {"member": "Cs", "r²SCAN+rVV10": 3.24, "HSE06+rVV10": 3.32, "rev-vdW-DF2": 2.81, "RPBE": 2.39}, {"member": "Hf", "r²SCAN+rVV10": 13.4, "HSE06+rVV10": 13.98, "rev-vdW-DF2": 12.66, "RPBE": 11.78}, {"member": "Ta", "r²SCAN+rVV10": 14.7, "HSE06+rVV10": 15.27, "rev-vdW-DF2": 14.28, "RPBE": 13.34}, {"member": "W", "r²SCAN+rVV10": 14.09, "HSE06+rVV10": 14.73, "rev-vdW-DF2": 14.26, "RPBE": 13.03}, {"member": "Re", "r²SCAN+rVV10": 12.15, "HSE06+rVV10": 12.4, "rev-vdW-DF2": 12.04, "RPBE": 10.87}, {"member": "Ir", "r²SCAN+rVV10": 10.29, "HSE06+rVV10": 10.73, "rev-vdW-DF2": 10.24, "RPBE": 8.96}, {"member": "Pt", "r²SCAN+rVV10": 8.38, "HSE06+rVV10": 8.51, "rev-vdW-DF2": 7.94, "RPBE": 6.74}, {"member": "Au", "r²SCAN+rVV10": 4.33, "HSE06+rVV10": 4.5, "rev-vdW-DF2": 3.69, "RPBE": 2.59}, {"member": "Pb", "r²SCAN+rVV10": 3.87, "HSE06+rVV10": 4.58, "rev-vdW-DF2": 3.65, "RPBE": 2.6}, {"member": "Bi", "r²SCAN+rVV10": 3.49, "HSE06+rVV10": 4.36, "rev-vdW-DF2": 3.62, "RPBE": 2.5}], "agreement": {"margin": 0.1, "all methods": {"on_each_member's_sign": {"agree": 40, "disagree": 0}, "on_each_pair's_order": {"agree": 720, "disagree": 37, "too_close_to_tell": 23}}, "HSE06+rVV10 against r²SCAN+rVV10": {"on_each_member's_sign": {"agree": 40, "disagree": 0}, "on_each_pair's_order": {"agree": 741, "disagree": 19, "too_close_to_tell": 20}, "mean_difference": 0.172, "mean_absolute_difference_as_percent_of_the_mean_size": 5.5, "mean_absolute_difference_in_changes_between_members_as_percent_of_their_mean_size": 12.7}, "rev-vdW-DF2 against r²SCAN+rVV10": {"on_each_member's_sign": {"agree": 40, "disagree": 0}, "on_each_pair's_order": {"agree": 748, "disagree": 9, "too_close_to_tell": 23}, "mean_difference": -0.271, "mean_absolute_difference_as_percent_of_the_mean_size": 5.9, "mean_absolute_difference_in_changes_between_members_as_percent_of_their_mean_size": 12.3}, "RPBE against r²SCAN+rVV10": {"on_each_member's_sign": {"agree": 40, "disagree": 0}, "on_each_pair's_order": {"agree": 744, "disagree": 11, "too_close_to_tell": 25}, "mean_difference": -1.13, "mean_absolute_difference_as_percent_of_the_mean_size": 14.9, "mean_absolute_difference_in_changes_between_members_as_percent_of_their_mean_size": 10.9}}}]}